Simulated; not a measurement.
{"formula": "CsTlAg2Br4", "space_group": "I222", "property": "spin–orbit splittings at the band edges", "method": {"name": "r²SCAN with spin–orbit coupling", "program": "dft", "known_error": "In our tests on 11 semiconductors with no atom heavier than tellurium, r²SCAN's split-off energies were typically 5% under the measured ones (in Carrier and Wei, arXiv:cond-mat/0403409), while its gaps are usually too narrow, and its spin splittings have had only one test against measurement (Sakano et al., arXiv:1205.3005)."}, "notes": ["The bands, and so the gap, were made self-consistent with spin–orbit coupling, with no atom moved.", "Coordinates of k are in the reciprocal axes of the conventional cell.", "The remaining notes are on the crystal's structure and ground state.", "r²SCAN+rVV10 puts Cu's and Ag's filled d levels too high, so such a compound's gap is typically 1 to 2 eV too narrow, and can close."], "structure": {"cell": {"a": 7.915, "b": 8.186, "c": 8.263}, "sites": [["Cs", "2a", 0, 0, 0], ["Tl", "2c", 0, 0, 0.5], ["Ag", "4j", 0, 0.5, 0.1818], ["Br", "8k", 0.2282, 0.291, 0.7805]], "relaxed_in": "r²SCAN+rVV10", "starting_structure": "a calculated one from the Alexandria database"}, "values": {"r²SCAN_gap_without_the_coupling_eV": 2.35, "r²SCAN_gap_with_the_coupling_eV": 2.33, "valence_top_at": "zone-boundary point k = (0, 0, 1)", "conduction_bottom_at": "Γ", "valence_spin_splitting_meV": 0, "valence_spin_splitting_coefficient_α_eV_Å": 0.08, "conduction_spin_splitting_meV": 0, "conduction_spin_splitting_coefficient_α_eV_Å": 0.05}, "ground_state": {"method": "r²SCAN+rVV10", "program": "dft", "energy_above_hull_meV_per_atom": 66, "magnetic_order": "none"}, "notes_on_the_results": {"notes": ["Without the coupling, neither edge is a threefold level that lies clear of the other bands, so no split-off energy is given.", "Spins at the valence edge: the band's two branches lie within 1 meV of each other. Near the zone-boundary point k = (0, 0, 1) they part by 2αk, with a linear coefficient α of 0.08 eV Å along [0 1 0] and under 0.05 across it. The spins point towards the point or away from it, in a radial pattern, one way where k lies along [0 1 0] and the other way where it lies across that. Their component along any one axis makes up at most 63% of their squared length, with each direction of k weighted by its splitting squared. Rashba's pattern makes up 0% of the spins' squared length, with the same weights.", "Spins at the conduction edge: the band's two branches lie within 1 meV of each other. Near Γ they part by 2αk, with a linear coefficient α of 0.05 eV Å along [1 0 0], under 0.05 along [0 0 1], and next to nothing at right angles to both. The spins point towards the point or away from it, in a radial pattern, one way where k lies along [0 0 1] and the other way where it lies across that. Their component along any one axis makes up at most 60% of their squared length, with each direction of k weighted by its splitting squared. Rashba's pattern makes up 0% of the spins' squared length, with the same weights."]}, "run_times": {"this_property": ["r²SCAN single point, 2 runs (8 atoms): 13 s (32 k-points) and 30 s (192 k-points) on 4 vCPUs (Intel Xeon).", "r²SCAN single point with band energies, 2 runs (8 atoms, 32 k-points): 17 s (bands at 15 k-points) and 32 s (bands at 54 k-points) on 4 vCPUs (Intel Xeon).", "r²SCAN+SOC single point with band energies (8 atoms, 32 k-points, with a search for the band edges over many further k-points): 39 s on 16 vCPUs (Intel Xeon).", "Together these used 17 vCPU-minutes."]}}